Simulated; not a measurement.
{"series": "on several surfaces: H₂S dissociates at a bond to H", "what_changes": "the surface", "about": "These values are gathered from the members' own records, and the series may have further members that aren't given here. A pair of members is compared in the methods that have both. The methods disagree on it if two put it in opposite orders, each by more than any stated margin, and it's otherwise too close to tell if one is within that margin. Signs are counted likewise. A percentage is null where the mean size is within the margin. Agreement between methods doesn't show that they're right.", "quantities": [{"quantity": "the barrier from the lowest earlier minimum on the surface to the saddle, in eV", "methods_and_checks": [{"for": ["a free monolayer of MoS₂, with one top S in 16 missing", "a free monolayer of h-BN", "bare amorphous InGaZnO₄", "bare anatase TiO₂(101)", "bare monoclinic HfO₂(-111)", "bare monoclinic ZrO₂(-111)", "bare wurtzite ZnO(10-10)", "bare β-Si₃N₄(0001)"], "about": "Plane-wave PAW DFT on slabs in VASP 6.6.1, with no zero-point terms. A learned potential proposed the structures, r²SCAN+rVV10 converged them, and any other method is a single point on those. This sort of step missed our check against measurements. Against 2 measured activation energies of water's and methanol's sticking on Si(001), with zero-point terms added, r²SCAN+rVV10 was off by 0.45 eV on average (123% of their mean size), and too low in each. On the same structures the error was 0.27 eV (74%) in HSE06-D3(BJ), 0.33 eV (92%) in rev-vdW-DF2, 0.15 eV (40%) in RPBE. An apparent activation energy of sticking is only a rough measure of the saddle's energy from the gas. No precursor was checked. These checks, and any counts of repeated searches, are from calculations in our DFT code, another code. On our DFT code's structures for 81 cases, VASP's barriers and energies differed from that code's by a mean 0.016 eV in r²SCAN+rVV10 (1.4% of their mean size), by 0.009 eV or less in HSE06-D3(BJ) and RPBE (under 1%), and by 0.031 eV in rev-vdW-DF2 (3%). In the 38 quickest of 64 cases that were repeated whole, r²SCAN+rVV10's values differed by a median 0.013 eV (1%). But three of those searches ended with another path or site, and had values up to fourfold, or 1.5 eV, apart. RPBE has no dispersion term, so can put a state that dispersion binds, as it does a large adsorbed molecule, far too high. The methods' agreement is therefore also counted without it."}, {"for": ["bare α-quartz SiO₂(0001), closed by siloxane bridges"], "about": "Plane-wave PAW DFT on slabs in VASP 6.6.1, with no zero-point terms. A learned potential proposed the structures, r²SCAN+rVV10 converged them, and any other method is a single point on those. This sort of step missed our check against measurements. Against 2 measured activation energies of water's and methanol's sticking on Si(001), with zero-point terms added, r²SCAN+rVV10 was off by 0.45 eV on average (123% of their mean size), and too low in each. On the same structures the error was 0.27 eV (74%) in HSE06-D3(BJ), 0.33 eV (92%) in rev-vdW-DF2, 0.15 eV (40%) in RPBE. An apparent activation energy of sticking is only a rough measure of the saddle's energy from the gas. No precursor was checked. These checks, and any counts of repeated searches, are from calculations in our DFT code, another code. On our DFT code's structures for 81 cases, VASP's barriers and energies differed from that code's by a mean 0.016 eV in r²SCAN+rVV10 (1.4% of their mean size), by 0.009 eV or less in HSE06-D3(BJ) and RPBE (under 1%), and by 0.031 eV in rev-vdW-DF2 (3%). In the 38 quickest of 64 cases that were repeated whole, r²SCAN+rVV10's values differed by a median 0.013 eV (1%). But three of those searches ended with another path or site, and had values up to fourfold, or 1.5 eV, apart. RPBE has no dispersion term, so can put a state that dispersion binds, as it does a large adsorbed molecule, far too high. The methods' agreement is therefore also counted without it. A value “on a cluster” is a hybrid's on the slab, corrected to the named method on a cluster that is cut from it, and so isn't independent of that hybrid's."}], "members": [{"member": "a free monolayer of MoS₂, with one top S in 16 missing", "note": "Its value was withheld."}, {"member": "a free monolayer of h-BN", "r²SCAN+rVV10": 1.67, "HSE06-D3(BJ)": 1.7, "rev-vdW-DF2": 1.58, "RPBE": 1.77}, {"member": "bare amorphous InGaZnO₄", "note": "A path with no barrier was found."}, {"member": "bare anatase TiO₂(101)", "r²SCAN+rVV10": 0.37, "HSE06-D3(BJ)": 0.44, "rev-vdW-DF2": 0.35, "RPBE": 0.39}, {"member": "bare monoclinic HfO₂(-111)", "r²SCAN+rVV10": 0.01, "HSE06-D3(BJ)": 0.02, "rev-vdW-DF2": 0.01, "RPBE": 0.05}, {"member": "bare monoclinic ZrO₂(-111)", "r²SCAN+rVV10": 0.02, "HSE06-D3(BJ)": 0.03, "rev-vdW-DF2": 0.02, "RPBE": 0.06}, {"member": "bare wurtzite ZnO(10-10)", "note": "No path was found."}, {"member": "bare α-quartz SiO₂(0001), closed by siloxane bridges", "note": "Only a part of the step has a saddle."}, {"member": "bare β-Si₃N₄(0001)", "note": "A path with no barrier was found."}], "agreement": {"margin": 0.03, "all methods but RPBE": {"on_each_member's_sign": {"agree": 2, "disagree": 0, "too_close_to_tell": 2}, "on_each_pair's_order": {"agree": 5, "disagree": 0, "too_close_to_tell": 1}}, "all methods": {"on_each_member's_sign": {"agree": 2, "disagree": 0, "too_close_to_tell": 2}, "on_each_pair's_order": {"agree": 5, "disagree": 0, "too_close_to_tell": 1}}, "HSE06-D3(BJ) against r²SCAN+rVV10": {"on_each_member's_sign": {"agree": 2, "disagree": 0, "too_close_to_tell": 2}, "on_each_pair's_order": {"agree": 5, "disagree": 0, "too_close_to_tell": 1}, "mean_difference": 0.03, "mean_absolute_difference_as_percent_of_the_mean_size": 5.8, "mean_absolute_difference_in_changes_between_members_as_percent_of_their_mean_size": 3.8}, "rev-vdW-DF2 against r²SCAN+rVV10": {"on_each_member's_sign": {"agree": 2, "disagree": 0, "too_close_to_tell": 2}, "on_each_pair's_order": {"agree": 5, "disagree": 0, "too_close_to_tell": 1}, "mean_difference": -0.0275, "mean_absolute_difference_as_percent_of_the_mean_size": 5.3, "mean_absolute_difference_in_changes_between_members_as_percent_of_their_mean_size": 5.4}, "RPBE against r²SCAN+rVV10": {"on_each_member's_sign": {"agree": 2, "disagree": 0, "too_close_to_tell": 2}, "on_each_pair's_order": {"agree": 5, "disagree": 0, "too_close_to_tell": 1}, "mean_difference": 0.05, "mean_absolute_difference_as_percent_of_the_mean_size": 9.7, "mean_absolute_difference_in_changes_between_members_as_percent_of_their_mean_size": 4.5}}}, {"quantity": "the largest rise on the whole way from the reactants to the products, any desorption included, in eV", "methods_and_checks": [{"for": ["a free monolayer of MoS₂, with one top S in 16 missing", "a free monolayer of h-BN", "bare amorphous InGaZnO₄", "bare anatase TiO₂(101)", "bare monoclinic HfO₂(-111)", "bare monoclinic ZrO₂(-111)", "bare wurtzite ZnO(10-10)", "bare β-Si₃N₄(0001)"], "about": "Plane-wave PAW DFT on slabs in VASP 6.6.1, with no zero-point terms. A learned potential proposed the structures, r²SCAN+rVV10 converged them, and any other method is a single point on those. This sort of step missed our check against measurements. Against 2 measured activation energies of water's and methanol's sticking on Si(001), with zero-point terms added, r²SCAN+rVV10 was off by 0.45 eV on average (123% of their mean size), and too low in each. On the same structures the error was 0.27 eV (74%) in HSE06-D3(BJ), 0.33 eV (92%) in rev-vdW-DF2, 0.15 eV (40%) in RPBE. An apparent activation energy of sticking is only a rough measure of the saddle's energy from the gas. No precursor was checked. These checks, and any counts of repeated searches, are from calculations in our DFT code, another code. On our DFT code's structures for 81 cases, VASP's barriers and energies differed from that code's by a mean 0.016 eV in r²SCAN+rVV10 (1.4% of their mean size), by 0.009 eV or less in HSE06-D3(BJ) and RPBE (under 1%), and by 0.031 eV in rev-vdW-DF2 (3%). In the 38 quickest of 64 cases that were repeated whole, r²SCAN+rVV10's values differed by a median 0.013 eV (1%). But three of those searches ended with another path or site, and had values up to fourfold, or 1.5 eV, apart. RPBE has no dispersion term, so can put a state that dispersion binds, as it does a large adsorbed molecule, far too high. The methods' agreement is therefore also counted without it."}, {"for": ["bare α-quartz SiO₂(0001), closed by siloxane bridges"], "about": "Plane-wave PAW DFT on slabs in VASP 6.6.1, with no zero-point terms. A learned potential proposed the structures, r²SCAN+rVV10 converged them, and any other method is a single point on those. This sort of step missed our check against measurements. Against 2 measured activation energies of water's and methanol's sticking on Si(001), with zero-point terms added, r²SCAN+rVV10 was off by 0.45 eV on average (123% of their mean size), and too low in each. On the same structures the error was 0.27 eV (74%) in HSE06-D3(BJ), 0.33 eV (92%) in rev-vdW-DF2, 0.15 eV (40%) in RPBE. An apparent activation energy of sticking is only a rough measure of the saddle's energy from the gas. No precursor was checked. These checks, and any counts of repeated searches, are from calculations in our DFT code, another code. On our DFT code's structures for 81 cases, VASP's barriers and energies differed from that code's by a mean 0.016 eV in r²SCAN+rVV10 (1.4% of their mean size), by 0.009 eV or less in HSE06-D3(BJ) and RPBE (under 1%), and by 0.031 eV in rev-vdW-DF2 (3%). In the 38 quickest of 64 cases that were repeated whole, r²SCAN+rVV10's values differed by a median 0.013 eV (1%). But three of those searches ended with another path or site, and had values up to fourfold, or 1.5 eV, apart. RPBE has no dispersion term, so can put a state that dispersion binds, as it does a large adsorbed molecule, far too high. The methods' agreement is therefore also counted without it. A value “on a cluster” is a hybrid's on the slab, corrected to the named method on a cluster that is cut from it, and so isn't independent of that hybrid's."}], "members": [{"member": "a free monolayer of MoS₂, with one top S in 16 missing", "note": "Its value was withheld."}, {"member": "a free monolayer of h-BN", "r²SCAN+rVV10": 1.67, "HSE06-D3(BJ)": 1.7, "rev-vdW-DF2": 1.58, "RPBE": 1.86}, {"member": "bare amorphous InGaZnO₄", "note": "A path with no barrier was found. The rise from the adsorbed complex is unknown."}, {"member": "bare anatase TiO₂(101)", "r²SCAN+rVV10": 0.37, "HSE06-D3(BJ)": 0.44, "rev-vdW-DF2": 0.35, "RPBE": 0.39}, {"member": "bare monoclinic HfO₂(-111)", "r²SCAN+rVV10": 0.01, "HSE06-D3(BJ)": 0.02, "rev-vdW-DF2": 0.01, "RPBE": 0.05}, {"member": "bare monoclinic ZrO₂(-111)", "r²SCAN+rVV10": 0.02, "HSE06-D3(BJ)": 0.03, "rev-vdW-DF2": 0.02, "RPBE": 0.06}, {"member": "bare wurtzite ZnO(10-10)", "note": "No path was found."}, {"member": "bare α-quartz SiO₂(0001), closed by siloxane bridges", "note": "Only a part of the step has a saddle."}, {"member": "bare β-Si₃N₄(0001)", "note": "A path with no barrier was found. The rise from the adsorbed complex is unknown."}], "agreement": {"margin": 0.03, "all methods but RPBE": {"on_each_member's_sign": {"agree": 2, "disagree": 0, "too_close_to_tell": 2}, "on_each_pair's_order": {"agree": 5, "disagree": 0, "too_close_to_tell": 1}}, "all methods": {"on_each_member's_sign": {"agree": 2, "disagree": 0, "too_close_to_tell": 2}, "on_each_pair's_order": {"agree": 5, "disagree": 0, "too_close_to_tell": 1}}, "HSE06-D3(BJ) against r²SCAN+rVV10": {"on_each_member's_sign": {"agree": 2, "disagree": 0, "too_close_to_tell": 2}, "on_each_pair's_order": {"agree": 5, "disagree": 0, "too_close_to_tell": 1}, "mean_difference": 0.03, "mean_absolute_difference_as_percent_of_the_mean_size": 5.8, "mean_absolute_difference_in_changes_between_members_as_percent_of_their_mean_size": 3.8}, "rev-vdW-DF2 against r²SCAN+rVV10": {"on_each_member's_sign": {"agree": 2, "disagree": 0, "too_close_to_tell": 2}, "on_each_pair's_order": {"agree": 5, "disagree": 0, "too_close_to_tell": 1}, "mean_difference": -0.0275, "mean_absolute_difference_as_percent_of_the_mean_size": 5.3, "mean_absolute_difference_in_changes_between_members_as_percent_of_their_mean_size": 5.4}, "RPBE against r²SCAN+rVV10": {"on_each_member's_sign": {"agree": 2, "disagree": 0, "too_close_to_tell": 2}, "on_each_pair's_order": {"agree": 5, "disagree": 0, "too_close_to_tell": 1}, "mean_difference": 0.0725, "mean_absolute_difference_as_percent_of_the_mean_size": 14.0, "mean_absolute_difference_in_changes_between_members_as_percent_of_their_mean_size": 9.6}}}, {"quantity": "the saddle's energy from the gas, in eV", "methods_and_checks": [{"for": ["a free monolayer of MoS₂, with one top S in 16 missing", "a free monolayer of h-BN", "bare amorphous InGaZnO₄", "bare anatase TiO₂(101)", "bare monoclinic HfO₂(-111)", "bare monoclinic ZrO₂(-111)", "bare wurtzite ZnO(10-10)", "bare β-Si₃N₄(0001)"], "about": "Plane-wave PAW DFT on slabs in VASP 6.6.1, with no zero-point terms. A learned potential proposed the structures, r²SCAN+rVV10 converged them, and any other method is a single point on those. This sort of step missed our check against measurements. Against 2 measured activation energies of water's and methanol's sticking on Si(001), with zero-point terms added, r²SCAN+rVV10 was off by 0.45 eV on average (123% of their mean size), and too low in each. On the same structures the error was 0.27 eV (74%) in HSE06-D3(BJ), 0.33 eV (92%) in rev-vdW-DF2, 0.15 eV (40%) in RPBE. An apparent activation energy of sticking is only a rough measure of the saddle's energy from the gas. No precursor was checked. These checks, and any counts of repeated searches, are from calculations in our DFT code, another code. On our DFT code's structures for 81 cases, VASP's barriers and energies differed from that code's by a mean 0.016 eV in r²SCAN+rVV10 (1.4% of their mean size), by 0.009 eV or less in HSE06-D3(BJ) and RPBE (under 1%), and by 0.031 eV in rev-vdW-DF2 (3%). In the 38 quickest of 64 cases that were repeated whole, r²SCAN+rVV10's values differed by a median 0.013 eV (1%). But three of those searches ended with another path or site, and had values up to fourfold, or 1.5 eV, apart. RPBE has no dispersion term, so can put a state that dispersion binds, as it does a large adsorbed molecule, far too high. The methods' agreement is therefore also counted without it."}, {"for": ["bare α-quartz SiO₂(0001), closed by siloxane bridges"], "about": "Plane-wave PAW DFT on slabs in VASP 6.6.1, with no zero-point terms. A learned potential proposed the structures, r²SCAN+rVV10 converged them, and any other method is a single point on those. This sort of step missed our check against measurements. Against 2 measured activation energies of water's and methanol's sticking on Si(001), with zero-point terms added, r²SCAN+rVV10 was off by 0.45 eV on average (123% of their mean size), and too low in each. On the same structures the error was 0.27 eV (74%) in HSE06-D3(BJ), 0.33 eV (92%) in rev-vdW-DF2, 0.15 eV (40%) in RPBE. An apparent activation energy of sticking is only a rough measure of the saddle's energy from the gas. No precursor was checked. These checks, and any counts of repeated searches, are from calculations in our DFT code, another code. On our DFT code's structures for 81 cases, VASP's barriers and energies differed from that code's by a mean 0.016 eV in r²SCAN+rVV10 (1.4% of their mean size), by 0.009 eV or less in HSE06-D3(BJ) and RPBE (under 1%), and by 0.031 eV in rev-vdW-DF2 (3%). In the 38 quickest of 64 cases that were repeated whole, r²SCAN+rVV10's values differed by a median 0.013 eV (1%). But three of those searches ended with another path or site, and had values up to fourfold, or 1.5 eV, apart. RPBE has no dispersion term, so can put a state that dispersion binds, as it does a large adsorbed molecule, far too high. The methods' agreement is therefore also counted without it. A value “on a cluster” is a hybrid's on the slab, corrected to the named method on a cluster that is cut from it, and so isn't independent of that hybrid's."}], "members": [{"member": "a free monolayer of MoS₂, with one top S in 16 missing", "note": "Its value was withheld."}, {"member": "a free monolayer of h-BN", "r²SCAN+rVV10": 1.5, "HSE06-D3(BJ)": 1.52, "rev-vdW-DF2": 1.42, "RPBE": 1.86}, {"member": "bare amorphous InGaZnO₄", "note": "A path with no barrier was found."}, {"member": "bare anatase TiO₂(101)", "r²SCAN+rVV10": -0.39, "HSE06-D3(BJ)": -0.37, "rev-vdW-DF2": -0.32, "RPBE": 0.26}, {"member": "bare monoclinic HfO₂(-111)", "r²SCAN+rVV10": -0.92, "HSE06-D3(BJ)": -0.93, "rev-vdW-DF2": -0.82, "RPBE": -0.18}, {"member": "bare monoclinic ZrO₂(-111)", "r²SCAN+rVV10": -0.82, "HSE06-D3(BJ)": -0.87, "rev-vdW-DF2": -0.75, "RPBE": -0.11}, {"member": "bare wurtzite ZnO(10-10)", "note": "No path was found."}, {"member": "bare α-quartz SiO₂(0001), closed by siloxane bridges", "note": "Only a part of the step has a saddle."}, {"member": "bare β-Si₃N₄(0001)", "note": "A path with no barrier was found."}], "agreement": {"margin": 0.03, "all methods but RPBE": {"on_each_member's_sign": {"agree": 4, "disagree": 0}, "on_each_pair's_order": {"agree": 6, "disagree": 0}}, "all methods": {"on_each_member's_sign": {"agree": 3, "disagree": 1}, "on_each_pair's_order": {"agree": 6, "disagree": 0}}, "HSE06-D3(BJ) against r²SCAN+rVV10": {"on_each_member's_sign": {"agree": 4, "disagree": 0}, "on_each_pair's_order": {"agree": 6, "disagree": 0}, "mean_difference": -0.005, "mean_absolute_difference_as_percent_of_the_mean_size": 2.8, "mean_absolute_difference_in_changes_between_members_as_percent_of_their_mean_size": 3.1}, "rev-vdW-DF2 against r²SCAN+rVV10": {"on_each_member's_sign": {"agree": 4, "disagree": 0}, "on_each_pair's_order": {"agree": 6, "disagree": 0}, "mean_difference": 0.04, "mean_absolute_difference_as_percent_of_the_mean_size": 8.8, "mean_absolute_difference_in_changes_between_members_as_percent_of_their_mean_size": 7.0}, "RPBE against r²SCAN+rVV10": {"on_each_member's_sign": {"agree": 3, "disagree": 1}, "on_each_pair's_order": {"agree": 6, "disagree": 0}, "mean_difference": 0.615, "mean_absolute_difference_as_percent_of_the_mean_size": 67.8, "mean_absolute_difference_in_changes_between_members_as_percent_of_their_mean_size": 15.6}}}, {"quantity": "the adsorption energy, in eV", "methods_and_checks": [{"for": ["a free monolayer of MoS₂, with one top S in 16 missing", "a free monolayer of h-BN", "bare amorphous InGaZnO₄", "bare anatase TiO₂(101)", "bare monoclinic HfO₂(-111)", "bare monoclinic ZrO₂(-111)", "bare wurtzite ZnO(10-10)", "bare β-Si₃N₄(0001)"], "about": "Plane-wave PAW DFT on slabs in VASP 6.6.1, with no zero-point terms. A learned potential proposed the structures, r²SCAN+rVV10 converged them, and any other method is a single point on those. This sort of step missed our check against measurements. Against 2 measured activation energies of water's and methanol's sticking on Si(001), with zero-point terms added, r²SCAN+rVV10 was off by 0.45 eV on average (123% of their mean size), and too low in each. On the same structures the error was 0.27 eV (74%) in HSE06-D3(BJ), 0.33 eV (92%) in rev-vdW-DF2, 0.15 eV (40%) in RPBE. An apparent activation energy of sticking is only a rough measure of the saddle's energy from the gas. No precursor was checked. These checks, and any counts of repeated searches, are from calculations in our DFT code, another code. On our DFT code's structures for 81 cases, VASP's barriers and energies differed from that code's by a mean 0.016 eV in r²SCAN+rVV10 (1.4% of their mean size), by 0.009 eV or less in HSE06-D3(BJ) and RPBE (under 1%), and by 0.031 eV in rev-vdW-DF2 (3%). In the 38 quickest of 64 cases that were repeated whole, r²SCAN+rVV10's values differed by a median 0.013 eV (1%). But three of those searches ended with another path or site, and had values up to fourfold, or 1.5 eV, apart. RPBE has no dispersion term, so can put a state that dispersion binds, as it does a large adsorbed molecule, far too high. The methods' agreement is therefore also counted without it."}, {"for": ["bare α-quartz SiO₂(0001), closed by siloxane bridges"], "about": "Plane-wave PAW DFT on slabs in VASP 6.6.1, with no zero-point terms. A learned potential proposed the structures, r²SCAN+rVV10 converged them, and any other method is a single point on those. This sort of step missed our check against measurements. Against 2 measured activation energies of water's and methanol's sticking on Si(001), with zero-point terms added, r²SCAN+rVV10 was off by 0.45 eV on average (123% of their mean size), and too low in each. On the same structures the error was 0.27 eV (74%) in HSE06-D3(BJ), 0.33 eV (92%) in rev-vdW-DF2, 0.15 eV (40%) in RPBE. An apparent activation energy of sticking is only a rough measure of the saddle's energy from the gas. No precursor was checked. These checks, and any counts of repeated searches, are from calculations in our DFT code, another code. On our DFT code's structures for 81 cases, VASP's barriers and energies differed from that code's by a mean 0.016 eV in r²SCAN+rVV10 (1.4% of their mean size), by 0.009 eV or less in HSE06-D3(BJ) and RPBE (under 1%), and by 0.031 eV in rev-vdW-DF2 (3%). In the 38 quickest of 64 cases that were repeated whole, r²SCAN+rVV10's values differed by a median 0.013 eV (1%). But three of those searches ended with another path or site, and had values up to fourfold, or 1.5 eV, apart. RPBE has no dispersion term, so can put a state that dispersion binds, as it does a large adsorbed molecule, far too high. The methods' agreement is therefore also counted without it. A value “on a cluster” is a hybrid's on the slab, corrected to the named method on a cluster that is cut from it, and so isn't independent of that hybrid's."}], "members": [{"member": "a free monolayer of MoS₂, with one top S in 16 missing", "note": "Its own record lists a doubt.", "r²SCAN+rVV10": -0.24, "HSE06-D3(BJ)": -0.68, "rev-vdW-DF2": -0.27, "RPBE": 0.81}, {"member": "a free monolayer of h-BN", "r²SCAN+rVV10": -0.16, "HSE06-D3(BJ)": -0.18, "rev-vdW-DF2": -0.16, "RPBE": 0.09}, {"member": "bare amorphous InGaZnO₄", "note": "It lies at whichever site of one amorphous patch its own search chose, so a difference from another member can be that of their sites.", "r²SCAN+rVV10": -1.12, "HSE06-D3(BJ)": -1.1, "rev-vdW-DF2": -0.99, "RPBE": -0.48}, {"member": "bare anatase TiO₂(101)", "r²SCAN+rVV10": -0.76, "HSE06-D3(BJ)": -0.81, "rev-vdW-DF2": -0.67, "RPBE": -0.13}, {"member": "bare monoclinic HfO₂(-111)", "r²SCAN+rVV10": -0.93, "HSE06-D3(BJ)": -0.95, "rev-vdW-DF2": -0.83, "RPBE": -0.24}, {"member": "bare monoclinic ZrO₂(-111)", "r²SCAN+rVV10": -0.84, "HSE06-D3(BJ)": -0.9, "rev-vdW-DF2": -0.77, "RPBE": -0.17}, {"member": "bare wurtzite ZnO(10-10)", "note": "Its own record lists a doubt.", "r²SCAN+rVV10": -0.94, "HSE06-D3(BJ)": -0.91, "rev-vdW-DF2": -0.84, "RPBE": -0.39}, {"member": "bare α-quartz SiO₂(0001), closed by siloxane bridges", "note": "Its own record lists a doubt.", "r²SCAN+rVV10": -0.18, "CCSD(T) on a cluster": -0.21, "HSE06-D3(BJ)": -0.23, "rev-vdW-DF2": -0.17, "RPBE": 0.07, "ωB97M-V on a cluster": -0.21}, {"member": "bare β-Si₃N₄(0001)", "r²SCAN+rVV10": -1.55, "HSE06-D3(BJ)": -1.63, "rev-vdW-DF2": -1.46, "RPBE": -0.88}], "agreement": {"margin": 0.03, "all methods but RPBE and CCSD(T) on a cluster and ωB97M-V on a cluster": {"on_each_member's_sign": {"agree": 9, "disagree": 0}, "on_each_pair's_order": {"agree": 33, "disagree": 0, "too_close_to_tell": 3}}, "all methods": {"on_each_member's_sign": {"agree": 6, "disagree": 3}, "on_each_pair's_order": {"agree": 31, "disagree": 3, "too_close_to_tell": 2}}, "HSE06-D3(BJ) against r²SCAN+rVV10": {"on_each_member's_sign": {"agree": 9, "disagree": 0}, "on_each_pair's_order": {"agree": 33, "disagree": 0, "too_close_to_tell": 3}, "mean_difference": -0.0744, "mean_absolute_difference_as_percent_of_the_mean_size": 11.5, "mean_absolute_difference_in_changes_between_members_as_percent_of_their_mean_size": 23.0}, "rev-vdW-DF2 against r²SCAN+rVV10": {"on_each_member's_sign": {"agree": 9, "disagree": 0}, "on_each_pair's_order": {"agree": 34, "disagree": 0, "too_close_to_tell": 2}, "mean_difference": 0.0622, "mean_absolute_difference_as_percent_of_the_mean_size": 9.2, "mean_absolute_difference_in_changes_between_members_as_percent_of_their_mean_size": 11.5}, "RPBE against r²SCAN+rVV10": {"on_each_member's_sign": {"agree": 6, "disagree": 3}, "on_each_pair's_order": {"agree": 32, "disagree": 2, "too_close_to_tell": 2}, "mean_difference": 0.6, "mean_absolute_difference_as_percent_of_the_mean_size": 80.4, "mean_absolute_difference_in_changes_between_members_as_percent_of_their_mean_size": 48.2}}}, {"quantity": "the reaction energy, in eV", "methods_and_checks": [{"for": ["a free monolayer of MoS₂, with one top S in 16 missing", "a free monolayer of h-BN", "bare amorphous InGaZnO₄", "bare anatase TiO₂(101)", "bare monoclinic HfO₂(-111)", "bare monoclinic ZrO₂(-111)", "bare wurtzite ZnO(10-10)", "bare β-Si₃N₄(0001)"], "about": "Plane-wave PAW DFT on slabs in VASP 6.6.1, with no zero-point terms. A learned potential proposed the structures, r²SCAN+rVV10 converged them, and any other method is a single point on those. This sort of step missed our check against measurements. Against 2 measured activation energies of water's and methanol's sticking on Si(001), with zero-point terms added, r²SCAN+rVV10 was off by 0.45 eV on average (123% of their mean size), and too low in each. On the same structures the error was 0.27 eV (74%) in HSE06-D3(BJ), 0.33 eV (92%) in rev-vdW-DF2, 0.15 eV (40%) in RPBE. An apparent activation energy of sticking is only a rough measure of the saddle's energy from the gas. No precursor was checked. These checks, and any counts of repeated searches, are from calculations in our DFT code, another code. On our DFT code's structures for 81 cases, VASP's barriers and energies differed from that code's by a mean 0.016 eV in r²SCAN+rVV10 (1.4% of their mean size), by 0.009 eV or less in HSE06-D3(BJ) and RPBE (under 1%), and by 0.031 eV in rev-vdW-DF2 (3%). In the 38 quickest of 64 cases that were repeated whole, r²SCAN+rVV10's values differed by a median 0.013 eV (1%). But three of those searches ended with another path or site, and had values up to fourfold, or 1.5 eV, apart. RPBE has no dispersion term, so can put a state that dispersion binds, as it does a large adsorbed molecule, far too high. The methods' agreement is therefore also counted without it."}, {"for": ["bare α-quartz SiO₂(0001), closed by siloxane bridges"], "about": "Plane-wave PAW DFT on slabs in VASP 6.6.1, with no zero-point terms. A learned potential proposed the structures, r²SCAN+rVV10 converged them, and any other method is a single point on those. This sort of step missed our check against measurements. Against 2 measured activation energies of water's and methanol's sticking on Si(001), with zero-point terms added, r²SCAN+rVV10 was off by 0.45 eV on average (123% of their mean size), and too low in each. On the same structures the error was 0.27 eV (74%) in HSE06-D3(BJ), 0.33 eV (92%) in rev-vdW-DF2, 0.15 eV (40%) in RPBE. An apparent activation energy of sticking is only a rough measure of the saddle's energy from the gas. No precursor was checked. These checks, and any counts of repeated searches, are from calculations in our DFT code, another code. On our DFT code's structures for 81 cases, VASP's barriers and energies differed from that code's by a mean 0.016 eV in r²SCAN+rVV10 (1.4% of their mean size), by 0.009 eV or less in HSE06-D3(BJ) and RPBE (under 1%), and by 0.031 eV in rev-vdW-DF2 (3%). In the 38 quickest of 64 cases that were repeated whole, r²SCAN+rVV10's values differed by a median 0.013 eV (1%). But three of those searches ended with another path or site, and had values up to fourfold, or 1.5 eV, apart. RPBE has no dispersion term, so can put a state that dispersion binds, as it does a large adsorbed molecule, far too high. The methods' agreement is therefore also counted without it. A value “on a cluster” is a hybrid's on the slab, corrected to the named method on a cluster that is cut from it, and so isn't independent of that hybrid's."}], "members": [{"member": "a free monolayer of MoS₂, with one top S in 16 missing", "note": "Its own record lists a doubt.", "r²SCAN+rVV10": -0.36, "HSE06-D3(BJ)": -0.88, "rev-vdW-DF2": -0.41, "RPBE": 0.67}, {"member": "a free monolayer of h-BN", "r²SCAN+rVV10": 1.41, "HSE06-D3(BJ)": 1.36, "rev-vdW-DF2": 1.32, "RPBE": 1.73}, {"member": "bare amorphous InGaZnO₄", "note": "It lies at whichever site of one amorphous patch its own search chose, so a difference from another member can be that of their sites.", "r²SCAN+rVV10": -2.31, "HSE06-D3(BJ)": -2.35, "rev-vdW-DF2": -2.1, "RPBE": -1.58}, {"member": "bare anatase TiO₂(101)", "r²SCAN+rVV10": -0.52, "HSE06-D3(BJ)": -0.55, "rev-vdW-DF2": -0.41, "RPBE": 0.11}, {"member": "bare monoclinic HfO₂(-111)", "r²SCAN+rVV10": -1.88, "HSE06-D3(BJ)": -1.95, "rev-vdW-DF2": -1.64, "RPBE": -0.87}, {"member": "bare monoclinic ZrO₂(-111)", "r²SCAN+rVV10": -1.76, "HSE06-D3(BJ)": -1.88, "rev-vdW-DF2": -1.56, "RPBE": -0.79}, {"member": "bare wurtzite ZnO(10-10)", "note": "Its own record lists a doubt.", "r²SCAN+rVV10": -2.08, "HSE06-D3(BJ)": -2.11, "rev-vdW-DF2": -1.9, "RPBE": -1.51}, {"member": "bare α-quartz SiO₂(0001), closed by siloxane bridges", "note": "Its own record lists a doubt.", "r²SCAN+rVV10": -0.47, "HSE06-D3(BJ)": -0.49, "rev-vdW-DF2": -0.54, "RPBE": -0.32}, {"member": "bare β-Si₃N₄(0001)", "r²SCAN+rVV10": -3.38, "HSE06-D3(BJ)": -3.52, "rev-vdW-DF2": -3.16, "RPBE": -2.59}], "agreement": {"margin": 0.03, "all methods but RPBE": {"on_each_member's_sign": {"agree": 9, "disagree": 0}, "on_each_pair's_order": {"agree": 33, "disagree": 3}}, "all methods": {"on_each_member's_sign": {"agree": 7, "disagree": 2}, "on_each_pair's_order": {"agree": 33, "disagree": 3}}, "HSE06-D3(BJ) against r²SCAN+rVV10": {"on_each_member's_sign": {"agree": 9, "disagree": 0}, "on_each_pair's_order": {"agree": 34, "disagree": 2}, "mean_difference": -0.113, "mean_absolute_difference_as_percent_of_the_mean_size": 7.2, "mean_absolute_difference_in_changes_between_members_as_percent_of_their_mean_size": 8.6}, "rev-vdW-DF2 against r²SCAN+rVV10": {"on_each_member's_sign": {"agree": 9, "disagree": 0}, "on_each_pair's_order": {"agree": 34, "disagree": 1, "too_close_to_tell": 1}, "mean_difference": 0.106, "mean_absolute_difference_as_percent_of_the_mean_size": 9.7, "mean_absolute_difference_in_changes_between_members_as_percent_of_their_mean_size": 9.5}, "RPBE against r²SCAN+rVV10": {"on_each_member's_sign": {"agree": 7, "disagree": 2}, "on_each_pair's_order": {"agree": 35, "disagree": 1}, "mean_difference": 0.689, "mean_absolute_difference_as_percent_of_the_mean_size": 43.8, "mean_absolute_difference_in_changes_between_members_as_percent_of_their_mean_size": 22.1}}}]}